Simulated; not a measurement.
{"formula": "YSnF7", "space_group": "P2_1", "property": "Bader charges", "method": {"name": "r²SCAN, with Bader's analysis of the density", "program": "our DFT code", "known_error": "In our tests on over 100 crystals, our DFT code's and VASP's mean charges of an element differed by 0.01 e in the median, and by about 0.3 e at most, in perchlorates, where our DFT code's match a calculation with all the electrons."}, "notes": ["A Bader charge is not an oxidation state: in a salt it's usually smaller, and in an alloy it also counts how the atoms share the space.", "Our own script averages the atoms' charges, and gives any maximum of the density on a bond between two like atoms of a non-metal or metalloid to those atoms.", "The values leave out spin–orbit coupling.", "The remaining notes are on the crystal's structure and ground state.", "A real form can lie above another if it is made at high pressure or temperature. DFT can also misrank two forms, as r²SCAN puts rutile above anatase, and hcp Co above bcc.", "The gap of a halide in r²SCAN is typically 25 to 35% too narrow, by our tests."], "caution": "The crystal's structure or ground state is in some doubt; see the notes after the results.", "values": {"mean_charges_e": {"Y": 2.46, "Sn": 2.89, "F": -0.76}, "mean_basin_volumes_Å3": {"Y": 11.8, "Sn": 9.2, "F": 15.4}}, "structure": {"cell": {"a": 5.962, "b": 5.676, "c": 8.132, "beta": 102.7}, "sites": [["Y", "2a", 0.1565, 0, 0.1882], ["Sn", "2a", 0.3121, 0.0086, 0.7257], ["F", "2a", 0.0395, 0.7011, 0.0199], ["F", "2a", 0.0534, 0.7873, 0.7064], ["F", "2a", 0.1092, 0.2877, 0.7086], ["F", "2a", 0.2657, 0.0018, 0.4796], ["F", "2a", 0.3693, 0.0091, 0.9731], ["F", "2a", 0.4331, 0.7316, 0.2678], ["F", "2a", 0.4561, 0.2548, 0.2595]], "relaxed_in": "r²SCAN", "starting_structure": "a calculated one from the Alexandria database"}, "ground_state": {"method": "r²SCAN", "program": "our DFT code", "energy_above_hull_meV_per_atom": 8, "magnetic_order": "none"}, "notes_on_the_results": {"notes": ["The basins leave out 4% of the cell, where the density is under 0.001 electrons per bohr³.", "The remaining notes are on the crystal's structure and ground state.", "The crystal lies 8 meV per atom above another structure of this formula, one from the Materials Project in space group P2_1/c."]}, "run_times": {"this_property": ["Our DFT code, r²SCAN single point with Bader charges (18 atoms, 160 k-points): 14 s on 16 vCPUs (AMD EPYC)."]}}